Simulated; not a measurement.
{"formula": "Ni2ZnAl", "space_group": "P4/mmm", "property": "relaxed structure and formation energy", "method": {"name": "r²SCAN", "program": "dft", "known_error": "On alloys and other crystals with few anions or none in our tests, it missed measured formation enthalpies by 0.05 eV per atom and volumes by 1.5% on average. Its competing phases and elements may have used one too. Put on one zero, their energies agreed within 0.13 meV per atom in nine of ten, but about one magnetic run in fifty ended in another state."}, "notes": ["A learned potential took the relaxation's first steps, and DFT finished it. No distortion of lower symmetry was looked for, except any that an order of spins or orbitals brings, so the crystal may be unstable against one.", "The hull is built from a list of measured and predicted phases of these elements, in the same method. Most of those were relaxed by a learned potential and then loosely by DFT, which in a few left the potential's cell as it was.", "In our tests the cohesive energies of 22 transition metals missed by 0.4 eV per atom on average, and a compound carries its elements' errors in proportion.", "The states at the Fermi level are averaged over about 0.1 eV.", "The formation energy is relative to ferromagnetic fcc Ni, hcp Zn and fcc Al."], "structure": {"cell": {"a": 2.853, "c": 5.723}, "sites": [["Ni", "2g", 0, 0, 0.2553], ["Zn", "1c", 0.5, 0.5, 0], ["Al", "1d", 0.5, 0.5, 0.5]], "relaxed_in": "r²SCAN", "before_relaxation": {"source": "a calculated one from the Alexandria database", "space_group": "P4/mmm", "cell": {"a": 2.817, "c": 6.1}, "sites": [["Ni", "2g", 0, 0, 0.2593], ["Zn", "1c", 0.5, 0.5, 0], ["Al", "1d", 0.5, 0.5, 0.5]]}}, "values": {"formation_energy_eV_per_atom": -0.467, "energy_above_hull_meV_per_atom": 0, "cohesive_energy_eV_per_atom": 4.06, "band_gap_eV": 0.0, "states_at_fermi_level_per_eV_per_atom": 0.48, "unenhanced_sommerfeld_coefficient_mJ_per_K2_per_mol_of_atoms": 1.12, "density_g_per_cm3": 7.47, "volume_Å3_per_atom": 11.65, "magnetic_order": "none", "dimensions_of_bonding": 3, "is_polar": false, "nearest_neighbours_Å": {"Ni–Al": 2.46, "Ni–Zn": 2.49}, "neighbours": {"Ni": "4 Al at 2.46 Å, 4 Zn at 2.49 Å and 6 Ni (1 at 2.80, 4 at 2.85 and 1 at 2.92 Å)", "Zn": "8 Ni at 2.49 Å, 4 Zn at 2.85 Å and 2 Al at 2.86 Å", "Al": "8 Ni at 2.46 Å, 4 Al at 2.85 Å and 2 Zn at 2.86 Å"}, "lowest_mixture_of_other_formulas": [{"formula": "Ni3ZnAl2", "space_group": "P4/mmm", "share_of_atoms": 0.667, "formation_energy_eV_per_atom": -0.537, "structure_is_from": "Alexandria"}, {"formula": "Ni6Zn5Al", "space_group": "P2/m", "share_of_atoms": 0.333, "formation_energy_eV_per_atom": -0.325, "structure_is_from": "Alexandria"}], "energy_above_that_mixture_meV_per_atom": -1}, "notes_on_the_results": {"notes": ["Another structure of this formula, one built by analogy with a form of Ni₂ZnGa, in space group Fm-3m, lies 7 meV per atom above the crystal.", "No lower state came from starting with parallel or opposed spins. The first, coarse run had moments, which died in the relaxation."]}, "run_times": {"relaxation_and_ground_state": ["The learned potential PET-OMat, first guess at the structure, which DFT may not use (4 atoms): 7 s on 4 vCPUs (Intel Xeon).", "r²SCAN single point, 11 runs: from 6 s (4 atoms, 192 k-points, spin-polarised) to 14 s (8 atoms, 324 k-points, spin-polarised, light settings) on 4 vCPUs (AMD EPYC), summing to 1.8 min.", "r²SCAN relaxation, 2 runs (4 atoms, 810 k-points, spin-polarised, 5 steps): 12 to 16 s each on 4 vCPUs (AMD EPYC).", "r²SCAN relaxation (4 atoms, 4,536 k-points, 6 steps): 14 s on 16 vCPUs (AMD EPYC).", "r²SCAN single point with band energies (4 atoms, 968 k-points, bands at 369 k-points): 9 s on 4 vCPUs (AMD EPYC).", "Together these used 14 vCPU-minutes."]}}